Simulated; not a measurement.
{"material": "amorphous As₄₆Sb₁₈Se₃₆", "family": "selector and phase-change alloys", "design": {"base": "As", "second": "Sb", "second_percent": 18, "third": "Se", "third_percent": 36, "fourth": null, "fourth_percent": 0}, "nominal_atomic_percent": {"As": 46.0, "Sb": 18.0, "Se": 36.0}, "method": "One cell of this glass, which learned potentials quenched from the melt and DFT then relaxed. One cell's values scatter about the glass's. The melts were cooled under a load, which was chosen to bring six trial glasses near their measured densities. So fast a quench leaves more disorder than a real glass has, and the composition may really crystallise or unmix. VASP then calculated the cells in r²SCAN+rVV10 at one k-point, without spin. A cell counts as relaxed if no force is over 0.15 eV/Å. A learned potential proposes how the ions follow a strain or a field, and directions in which it slides are pinned. That can leave one cell's modulus a fifth too high. The moduli are Voigt's averages, an upper bound. Neighbours are counted within 0.4 Å of the sum of their covalent radii but not across four-membered rings, and their means are over the atoms. The mean bond length averages each kind of bond's median. The formation energy is from the elements' crystals and molecules, whose runs had their own cutoff and k-meshes, with no correction. The electrons' responses are plain r²SCAN's. The spectrum is of independent electrons on a finer mesh, with the empty bands raised by HSE06's shift. Tauc's line is fitted where α is 100,000 to 400,000 per cm. The index is at 1550 nm, from that spectrum alone. The index leaves out the defects' absorption, below the Tauc gap or under 0.25 eV in r²SCAN. A nearly gapless cell's index can be a fifth from the others'.", "check_against_measurements": {"summary": "Against measurements on chalcogenide films and glasses, this method's mean error, and its root-mean-square error in a change, were: density 3% low and 4% (32 cases, and 1 with no value); Young's modulus 14% low and 20% (32 cases); index 7% high and 11% (18 cases); dielectric constant κ 4% high and 24% (8 cases, and 2 with no value); Tauc gap 22% low and 29% (27 cases). Over amorphous materials of all sorts, they were 1% high and 2% for 50 bond lengths, and 1% high and 13% for 53 coordination numbers. Between like materials the Tauc gap did no better than predicting no change. There were too few cases to judge dielectric constant κ. No formation energy or thermal conductivity was compared.", "properties": {"density": {"bar": "met", "least_change_taken_as_resolved": "10%"}, "Young's modulus": {"bar": "missed, with an error in a change of 20%, against a bar of 13% and 44% for predicting no change", "least_change_taken_as_resolved": "22%"}, "refractive index": {"bar": "missed, with an error in a change of 11%, against a bar of 3.5% and 22% for predicting no change", "least_change_taken_as_resolved": "13%"}, "mean bond length": {"bar": "missed, with an error in a change of 2.7% among films, against a bar of 2% and 22% for predicting no change", "least_change_taken_as_resolved": "4%"}, "mean coordination number": {"bar": "missed, with an error in a change of 13% (15% among films), against a bar of 10% and 69% for predicting no change", "least_change_taken_as_resolved": "17%"}}, "failed": {"Tauc gap, between like materials": "an error in a change of 29%, against a bar of 9% and 24% for predicting no change"}}, "atoms_in_the_cell": {"As": 46, "Sb": 18, "Se": 36}, "density_g_per_cm3": 5.003, "youngs_modulus_gpa": 23.755, "mean_coordination": 2.68, "mean_bond_length_angstrom": 2.552, "formation_energy_ev_per_atom": -0.002, "bulk_modulus_gpa": 17.854, "shear_modulus_gpa": 9.292, "failures": [], "structure_from_the_learned_potential": {"cubic_cell_side_angstrom": 14.044, "positions_angstrom": {"As": [[5.28, 6.612, 4.667], [1.302, 0.548, 10.939], [7.142, 3.939, 5.184], [5.139, 4.06, 13.909], [12.798, 13.845, 6.807], [12.709, 9.597, 9.684], [0.323, 12.201, 5.773], [12.798, 10.281, 5.669], [0.898, 0.253, 0.41], [5.487, 5.106, 6.634], [5.726, 0.004, 12.161], [4.182, 12.133, 7.152], [5.906, 3.532, 11.595], [11.734, 5.873, 8.547], [3.923, 10.409, 10.507], [5.032, 11.595, 1.784], [3.609, 3.612, 6.103], [0.41, 11.311, 12.273], [3.682, 12.678, 9.519], [3.729, 3.534, 3.602], [1.795, 9.678, 9.474], [7.442, 1.747, 12.492], [3.043, 0.228, 6.593], [6.579, 12.629, 10.323], [13.627, 1.539, 5.317], [3.287, 2.376, 13.696], [5.199, 9.387, 3.043], [4.13, 1.769, 11.367], [4.653, 0.723, 0.934], [2.756, 0.047, 4.106], [1.06, 4.358, 11.311], [5.42, 9.269, 8.907], [5.857, 4.688, 3.187], [7.456, 14.034, 8.486], [6.614, 2.259, 0.761], [13.589, 3.255, 9.689], [5.06, 1.622, 6.329], [13.466, 7.244, 9.616], [0.216, 12.096, 3.262], [12.952, 7.382, 2.96], [13.784, 12.777, 10.402], [4.739, 1.314, 3.332], [11.56, 0.134, 12.41], [1.368, 11.975, 8.731], [6.423, 12.956, 6.449], [2.893, 6.037, 10.571]], "Sb": [[3.257, 8.887, 7.337], [8.523, 13.056, 0.465], [8.383, 9.002, 0.389], [13.453, 6.358, 12.158], [9.171, 7.682, 6.329], [2.172, 5.944, 2.129], [8.767, 5.597, 11.863], [11.907, 3.595, 5.559], [13.715, 1.843, 12.663], [9.016, 1.266, 5.603], [10.85, 4.743, 0.894], [9.005, 11.133, 4.147], [1.953, 9.909, 3.321], [4.42, 9.082, 13.214], [10.346, 13.262, 9.394], [5.488, 6.675, 9.688], [8.551, 9.08, 10.142], [12.241, 0.476, 3.318]], "Se": [[13.799, 1.91, 1.795], [3.054, 11.026, 0.533], [10.079, 7.908, 11.915], [6.577, 10.654, 13.503], [11.237, 7.299, 1.213], [11.702, 7.112, 6.5], [7.634, 9.071, 3.036], [13.623, 4.575, 7.632], [7.507, 10.819, 6.318], [2.623, 6.413, 8.162], [8.831, 12.203, 11.283], [10.616, 13.18, 5.849], [6.424, 7.164, 12.043], [10.46, 0.797, 0.431], [0.684, 8.224, 1.51], [8.392, 6.776, 8.644], [1.111, 1.681, 8.814], [5.927, 1.91, 8.583], [8.802, 5.632, 4.707], [13.46, 12.359, 0.186], [11.316, 4.434, 12.371], [0.583, 8.776, 5.376], [12.515, 9.876, 12.083], [8.34, 5.222, 0.359], [13.823, 5.1, 2.965], [7.842, 13.196, 3.081], [10.253, 2.336, 3.512], [10.233, 2.741, 7.361], [2.033, 7.573, 12.179], [3.981, 12.028, 4.051], [10.083, 10.961, 0.672], [12.322, 10.672, 3.307], [2.857, 6.663, 4.545], [10.516, 9.987, 8.697], [10.584, 1.468, 10.64], [4.865, 7.663, 1.41]]}}, "structure_relaxed_by_dft": {"cubic_cell_side_angstrom": 14.12, "positions_angstrom": {"As": [[5.197, 6.651, 4.701], [1.201, 0.585, 11.118], [7.222, 4.106, 5.257], [5.087, 4.021, 0.079], [12.737, 14.002, 6.757], [12.732, 9.744, 9.655], [0.182, 12.254, 5.828], [12.694, 10.401, 5.51], [0.845, 0.306, 0.143], [5.456, 5.221, 6.775], [6.046, 0.066, 12.441], [4.435, 12.258, 7.332], [5.842, 3.56, 11.858], [11.845, 6.046, 8.546], [4.178, 10.589, 10.729], [5.031, 11.713, 2.004], [3.671, 3.606, 6.164], [0.361, 11.274, 12.411], [3.832, 12.83, 9.681], [3.769, 3.511, 3.673], [1.919, 9.836, 9.946], [7.586, 1.977, 12.731], [3.246, 0.273, 6.828], [6.678, 12.857, 10.453], [13.64, 1.645, 5.32], [3.307, 2.249, 14.006], [5.279, 9.443, 3.271], [4.252, 1.641, 11.672], [4.776, 0.688, 1.137], [2.863, 0.074, 4.335], [1.003, 4.316, 11.184], [5.388, 9.333, 9.006], [5.867, 4.717, 3.258], [7.629, 0.132, 8.64], [6.704, 2.32, 0.977], [13.538, 3.093, 9.744], [5.221, 1.818, 6.819], [13.675, 7.474, 9.374], [0.341, 12.19, 3.291], [13.025, 7.413, 2.78], [13.941, 12.794, 10.491], [4.842, 1.312, 3.509], [11.51, 14.084, 12.323], [1.555, 12.03, 8.875], [6.711, 13.044, 6.656], [3.16, 5.49, 10.285]], "Sb": [[3.082, 8.862, 7.704], [8.575, 12.955, 0.494], [8.31, 8.912, 0.242], [13.854, 6.538, 11.884], [9.488, 7.75, 5.992], [2.22, 6.06, 2.134], [8.674, 5.612, 11.974], [11.887, 3.686, 5.532], [13.442, 1.84, 12.643], [8.974, 1.428, 5.355], [11.046, 4.696, 0.597], [9.066, 11.102, 4.171], [1.968, 9.986, 3.466], [4.376, 9.213, 13.451], [10.03, 13.159, 9.233], [5.822, 6.907, 10.101], [8.368, 8.86, 9.845], [12.367, 0.575, 3.231]], "Se": [[0.338, 1.657, 2.067], [3.063, 11.229, 0.686], [9.858, 7.972, 11.887], [6.547, 10.704, 13.631], [11.393, 7.284, 0.973], [11.955, 7.064, 6.383], [7.679, 9.092, 3.02], [13.562, 4.495, 7.712], [7.596, 10.807, 6.368], [2.605, 6.327, 8.05], [8.812, 11.967, 11.27], [10.611, 13.388, 5.672], [6.141, 7.067, 12.658], [10.491, 0.657, 0.32], [0.821, 8.319, 1.487], [8.318, 6.849, 8.112], [1.098, 1.591, 8.916], [5.312, 2.915, 8.909], [8.853, 5.726, 4.437], [13.43, 12.483, 0.167], [11.183, 4.503, 12.137], [0.456, 8.887, 5.38], [12.457, 9.979, 12.079], [8.487, 5.192, 0.429], [13.91, 5.153, 2.802], [7.912, 13.183, 3.096], [10.382, 2.471, 3.345], [10.163, 2.778, 7.245], [2.361, 7.189, 11.858], [4.007, 12.07, 4.253], [10.082, 10.836, 0.611], [12.446, 10.83, 3.121], [2.765, 6.613, 4.627], [10.594, 9.89, 8.597], [10.407, 1.256, 10.597], [4.823, 7.81, 1.581]]}}, "run_times": ["melt and quench on a learned NEP in LAMMPS, and an anneal on PET-MAD-S 1.6, 6 runs (100 atoms): 1,048 to 1,310 s each on 4 vCPUs (AMD EPYC).", "r²SCAN+rVV10 relaxation in VASP, 6 runs (100 atoms): 766 to 1,375 s each on 16 vCPUs (AMD EPYC).", "r²SCAN response to a field in VASP, 3 runs (100 atoms): 1,735 to 6,197 s each on 16 vCPUs (AMD EPYC).", "r²SCAN+rVV10 force constants in VASP, 2 runs (100 atoms): 718 to 788 s each on 16 vCPUs (AMD EPYC).", "r²SCAN+rVV10 elastic constants in VASP, 5 runs (100 atoms): 767 to 1,532 s each on 16 vCPUs (AMD EPYC).", "HSE06 levels in VASP, 4 runs (100 atoms): 147 to 307 s each on 16 vCPUs (AMD EPYC, Intel Xeon).", "r²SCAN optical spectrum in VASP, 4 runs (100 atoms): 512 to 908 s each on 16 vCPUs (AMD EPYC).", "r²SCAN response to a field in VASP, with no result: 93 s on 16 vCPUs (AMD EPYC).", "r²SCAN+rVV10 elastic constants in VASP, with no result: 1,088 s on 16 vCPUs (AMD EPYC)."]}